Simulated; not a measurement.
{"conductor": "RuAl (CsCl type)", "space_group": "Pm-3m (221)", "shape": "a free-standing (100) film with both faces ending in Al", "atoms_in_the_bare_cut's_repeat": "Al3Ru2", "cover_on_the_upper_face": "F", "nominal_thickness_nm_at_r²SCAN's_lattice": 0.75, "series": ["The (100) films of RuAl (CsCl type) with both faces ending in Al, with F on the upper face", "Covers on the 0.75 nm (100) film of RuAl (CsCl type) with both faces ending in Al"], "about": "The ballistic conductance counts the channels that are open along the current, with the atoms at rest. It's the most that this perfect periodic structure could pass, with ideal contacts, and isn't a resistivity: a real line conducts far less once it's longer than a mean free path, and roughness can scatter its surface's states most.", "method": "Plane-wave PAW DFT in VASP, in r²SCAN, PBEsol and RPBE, at 450 eV, with the datasets F, Al and Ru_pv, about 13 Å of vacuum and no dipole correction. The structure is r²SCAN's, and in PBEsol and RPBE it's scaled evenly to that method's own bulk volume, without being relaxed again. The self-consistent run, which gives the work function, has a Gaussian smearing of 0.06 eV, and k-points that span 60 Å or more. In its fixed potential we took the bands and their slopes at 482 k-points in r²SCAN, on a mesh that is 3 times as fine near the Fermi level. Our own script then continued each level linearly across its cell of that mesh, found the chemical potential at 300 K, and averaged the number of open channels over the electrons' energies. The bulk's values are calculated likewise, along the same direction. The nominal thickness is that of a layer that holds the conductor's atoms at the bulk's mean volume for an atom. The adsorption energy is over the bare film and half of a molecule of F2, at 0 K and with no zero-point energy, so a negative one binds. 1 fΩ m² is 10⁻¹⁵ Ω m², and one quantum is 77.5 µS.", "structure_found_by": "It's a flat cut through the crystal. It keeps r²SCAN's bulk lattice along its plane, in the shortest repeat. PBEsol relaxed all its atoms, both as cut and from a shaken start with no symmetry. The shaken one ended no lower, to within 4 meV, so r²SCAN then relaxed the other. Longer repeats and other packings weren't searched, so it needn't be the lowest form, and a real film might reconstruct or break up. One F atom in each 2 of those repeats was then set on the upper face at 6 places in turn, and the whole film was shaken and relaxed in PBEsol. Those ended up to 0.20 eV apart, and r²SCAN relaxed the lowest, in any symmetry that it nearly had and that cost it no energy. It did the same for the next that was over 0.02 eV higher, and this is the lower of the two. Other coverages, other orders and starts beneath the face weren't tried. The cover has one atom in every 2 repeats of the bare film, or 5.6 per nm². It's perfectly ordered, so it changes the bands but scatters nothing. Its atoms lie 4.2 Å apart, in rows that are 4.2 Å apart and run at 45° to [010] and 0° to [011]. r²SCAN's relaxation has 0.1 eV of smearing, and k-points that span 40 Å or more. With those it also tried a start with parallel moments and one with mixed signs. No moment of 0.1 μB stayed that lowers the cell by 3 meV, so the final runs start with no spin.", "tests": "Our sums gave free electrons' exact conductance within 1% in one, two and three dimensions, but they can miscount at a node or a small gap, usually upwards, unless the mesh there is very fine. Several metals' bulk conductances are within about 1% of those that a second code, our DFT code, gave by another method, and CoSi's and CuAl2's within 3%. A finer mesh moved most tested bulks' by at most about 1%. In seven films, of Cu, Ru, Mo, NiAl, MoP, CoSi and NbAs, a cutoff of 600 eV, 5 Å more vacuum, denser k-points or a finer mesh for the bands moved r²SCAN's conductance by at most 1.1%, its excess energy by 0.4% and its work function by 0.03 eV (0.7%). ", "lab_check": "The conductance hasn't been checked against measurements. The work functions missed our check, on 24 clean faces of ten elements, in films of 1.5 nm or more, against Derry, Kern and Worth's recommended values (as arXiv:1902.07811 quotes them). On average r²SCAN's were 0.28 eV (5.9%) off, PBEsol's 0.20 eV (4.2%) and RPBE's 0.41 eV (8.7%), mostly too low, where our mark was 5%. Their changes between faces were 38 to 43% off, against a mark of 35%, though about 89% had the right sign.", "results": {"r²SCAN": {"ballistic_conductance_along": {"[010]": {"in_quanta_of_2e2_over_h_per_nm_of_width": 5.53, "per_area_of_the_cross_section_per_fOhm_m2": 0.574, "the_bulk's_per_fOhm_m2": 1.27, "over_the_bulk's": 0.453, "over_the_bare_film's": 1.15, "quanta_with_the_chemical_potential_shifted_by_eV": {"-0.2": 8.25, "-0.1": 7.19, "+0.1": 4.83, "+0.2": 5.22}, "conductivity_over_the_bulk's_if_all_states_had_one_lifetime": 0.417}, "[011]": {"in_quanta_of_2e2_over_h_per_nm_of_width": 5.73, "per_area_of_the_cross_section_per_fOhm_m2": 0.595, "the_bulk's_per_fOhm_m2": 1.36, "over_the_bulk's": 0.437, "over_the_bare_film's": 1.25, "quanta_with_the_chemical_potential_shifted_by_eV": {"-0.2": 7.93, "-0.1": 7.16, "+0.1": 5.07, "+0.2": 5.19}, "conductivity_over_the_bulk's_if_all_states_had_one_lifetime": 0.417}}, "density_of_states_at_the_chemical_potential_per_eV_and_atom_of_the_conductor": 0.363, "the_bulk's_density_of_states": 0.773, "mean_of_the_two_faces'_work_functions_eV": 4.77, "adsorption_energy_eV_per_atom": -4.69}, "PBEsol": {"lengths_scaled_by": 0.9978, "ballistic_conductance_along": {"[010]": {"in_quanta_of_2e2_over_h_per_nm_of_width": 5.58, "per_area_of_the_cross_section_per_fOhm_m2": 0.581, "the_bulk's_per_fOhm_m2": 1.28, "over_the_bulk's": 0.454, "over_the_bare_film's": 1.14, "quanta_with_the_chemical_potential_shifted_by_eV": {"-0.2": 8.64, "-0.1": 7.37, "+0.1": 5.0, "+0.2": 5.4}, "conductivity_over_the_bulk's_if_all_states_had_one_lifetime": 0.415}, "[011]": {"in_quanta_of_2e2_over_h_per_nm_of_width": 5.72, "per_area_of_the_cross_section_per_fOhm_m2": 0.596, "the_bulk's_per_fOhm_m2": 1.37, "over_the_bulk's": 0.435, "over_the_bare_film's": 1.22, "quanta_with_the_chemical_potential_shifted_by_eV": {"-0.2": 8.18, "-0.1": 7.21, "+0.1": 5.14, "+0.2": 5.27}, "conductivity_over_the_bulk's_if_all_states_had_one_lifetime": 0.415}}, "density_of_states_at_the_chemical_potential_per_eV_and_atom_of_the_conductor": 0.364, "the_bulk's_density_of_states": 0.794, "mean_of_the_two_faces'_work_functions_eV": 4.75, "adsorption_energy_eV_per_atom": -4.48}, "RPBE": {"lengths_scaled_by": 1.0125, "ballistic_conductance_along": {"[010]": {"in_quanta_of_2e2_over_h_per_nm_of_width": 5.5, "per_area_of_the_cross_section_per_fOhm_m2": 0.564, "the_bulk's_per_fOhm_m2": 1.24, "over_the_bulk's": 0.455, "over_the_bare_film's": 1.15, "quanta_with_the_chemical_potential_shifted_by_eV": {"-0.2": 8.52, "-0.1": 7.31, "+0.1": 4.78, "+0.2": 5.16}, "conductivity_over_the_bulk's_if_all_states_had_one_lifetime": 0.416}, "[011]": {"in_quanta_of_2e2_over_h_per_nm_of_width": 5.64, "per_area_of_the_cross_section_per_fOhm_m2": 0.579, "the_bulk's_per_fOhm_m2": 1.33, "over_the_bulk's": 0.436, "over_the_bare_film's": 1.24, "quanta_with_the_chemical_potential_shifted_by_eV": {"-0.2": 8.06, "-0.1": 7.17, "+0.1": 4.95, "+0.2": 5.05}, "conductivity_over_the_bulk's_if_all_states_had_one_lifetime": 0.416}}, "density_of_states_at_the_chemical_potential_per_eV_and_atom_of_the_conductor": 0.404, "the_bulk's_density_of_states": 0.855, "mean_of_the_two_faces'_work_functions_eV": 4.65, "adsorption_energy_eV_per_atom": -4.37}}, "agreement_on_the_conductance_per_area": {"[010]": {"range_across_methods_as_percent_of_their_mean": 3, "it_is": "below the bulk's in every method"}, "[011]": {"range_across_methods_as_percent_of_their_mean": 3, "it_is": "below the bulk's in every method"}}, "inside_the_film": {"about": "In r²SCAN. The shares of the conductance along [010] weigh each state by its projections on the atoms' spheres, which favour d orbitals.", "layers": 5, "spacings_of_the_top_layers_in_the_bulk_and_here_A": [[1.492, 1.355], [1.492, 1.519], [1.492, 1.577]], "the_cover": {"atoms_per_nm2": 5.6, "height_over_the_conductor's_highest_atom_A": 1.68, "bonds_within_1.25_times_its_shortest_A": {"Al": [1.68]}, "percent_of_the_conductance": 1.0}, "percent_of_the_conductance_by_layer_from_the_top": [["Al2", 2.4], ["Ru2", 62.2], ["Al2", 1.5], ["Ru2", 31.1], ["Al2", 1.6]]}, "structure_in_r²SCAN": {"repeat_A": [[2.983, 2.983, 0.0], [-2.983, 2.983, 0.0]], "currents'_directions": {"[010]": [1.0, 0.0, 0.0], "[011]": [0.707, 0.707, 0.0]}, "atoms_A": [["Al", 1.632, 1.629, 7.572], ["Ru", 3.123, 3.12, 8.794], ["Al", 1.632, 1.629, 10.385], ["Ru", 3.123, 3.12, 11.889], ["Al", 1.632, 1.629, 13.347], ["Al", 1.632, 4.612, 7.564], ["Ru", 3.123, 6.103, 8.794], ["Al", 1.632, 4.612, 10.356], ["Ru", 3.123, 6.103, 11.889], ["Al", 1.632, 4.612, 13.141], ["F", -1.351, -1.354, 15.025]]}, "run_times": ["r²SCAN relaxation of a bulk crystal, in VASP, 3 runs (1 to 2 atoms): 12 to 28 s each on 16 vCPUs (AMD EPYC).", "r²SCAN bands of a bulk crystal, in VASP (2 atoms): 431 s on 16 vCPUs (Intel Xeon).", "PBEsol relaxation of a bulk crystal, in VASP, 4 runs (1 to 2 atoms): 6 to 12 s each on 16 vCPUs (AMD EPYC, Intel Xeon).", "PBEsol bands of a bulk crystal, in VASP (2 atoms): 132 s on 16 vCPUs (Intel Xeon).", "RPBE relaxation of a bulk crystal, in VASP, 4 runs (1 to 2 atoms): 6 to 16 s each on 16 vCPUs (AMD EPYC).", "RPBE bands of a bulk crystal, in VASP (2 atoms): 176 s on 16 vCPUs (Intel Xeon).", "PBEsol relaxation of a film, in VASP, 10 runs (5 to 11 atoms): 38 to 1,191 s each on 16 vCPUs (AMD EPYC, Intel Xeon).", "r²SCAN relaxation of a film, in VASP, 3 runs (5 to 11 atoms): 105 to 472 s each on 16 vCPUs (AMD EPYC).", "r²SCAN single point of a film, in VASP, 7 runs (5 to 11 atoms): 89 to 620 s each on 16 vCPUs (AMD EPYC).", "r²SCAN bands of a film, in VASP, 2 runs (5 to 11 atoms): 2,042 to 2,081 s each on 16 vCPUs (AMD EPYC).", "r²SCAN single point of a bulk crystal, in VASP, 2 runs (1 to 2 atoms): 20 to 62 s each on 16 vCPUs (AMD EPYC, Intel Xeon).", "PBEsol bands of a film, in VASP, 2 runs (5 to 11 atoms): 581 to 1,245 s each on 16 vCPUs (AMD EPYC).", "PBEsol single point of a bulk crystal, in VASP, 2 runs (1 to 2 atoms): 5 to 20 s each on 16 vCPUs (AMD EPYC).", "RPBE bands of a film, in VASP, 2 runs (5 to 11 atoms): 441 to 1,566 s each on 16 vCPUs (AMD EPYC).", "RPBE single point of a bulk crystal, in VASP, 2 runs (1 to 2 atoms): 37 to 64 s each on 16 vCPUs (AMD EPYC).", "PBEsol relaxation of a film, in VASP, which ended unfinished, 2 runs (11 atoms): 1,176 to 2,046 s each on 16 vCPUs (AMD EPYC).", "r²SCAN relaxation of a molecule, in VASP, 2 runs (2 atoms): 22 to 31 s each on 16 vCPUs (AMD EPYC).", "r²SCAN single point of a molecule, in VASP (2 atoms): 42 s on 16 vCPUs (AMD EPYC).", "PBEsol single point of a film, in VASP (5 atoms): 39 s on 16 vCPUs (Intel Xeon).", "PBEsol relaxation of a molecule, in VASP, 2 runs (2 atoms): 6 to 47 s each on 16 vCPUs (AMD EPYC).", "PBEsol single point of a molecule, in VASP (2 atoms): 12 s on 16 vCPUs (AMD EPYC).", "RPBE single point of a film, in VASP (5 atoms): 58 s on 16 vCPUs (AMD EPYC).", "RPBE relaxation of a molecule, in VASP, 2 runs (2 atoms): 8 to 17 s each on 16 vCPUs (AMD EPYC).", "RPBE single point of a molecule, in VASP (2 atoms): 12 s on 16 vCPUs (AMD EPYC)."]}